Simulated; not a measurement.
{"formula": "Y3Au4Ge2", "space_group": "C2/m", "property": "electric field gradients and quadrupole couplings", "method": {"name": "r²SCAN", "program": "dft", "known_error": "These runs use's own PAW data, which differ from the ground state's."}, "notes": ["The gradients are for atoms at rest. Vzz is the tensor's principal value of largest size. A coupling is the size of eQVzz/h, for the isotope's tabulated quadrupole moment Q (Stone, IAEA, INDC(NDS)-0833, 2021). A site's number counts its element's sites in the structure's order.", "Spin–orbit coupling is left out, which can move the gradients at and beside Au. In our tests it moved some heavy elements' by next to nothing, and Bi's in Bi₂Se₃ by over half."], "caution": "Some of these results are doubtful; see the notes after them.", "values": {"sites": {"Y1": {"Vzz_1e21_V_per_m2": 2.62, "asymmetry": 0.25}, "Y2": {"Vzz_1e21_V_per_m2": -1.21, "asymmetry": 0.05}, "Au1": {"Vzz_1e21_V_per_m2": 40.1, "asymmetry": 0.14, "Vzz_axis": "at 87° to its shortest bond (to Ge)", "isotope": "197Au", "quadrupole_coupling_size_MHz": 530, "highest_NQR_line_MHz": 266}, "Au2": {"Vzz_1e21_V_per_m2": 41.6, "asymmetry": 0.14, "Vzz_axis": "at 89° to its shortest bond (to Ge)", "isotope": "197Au", "quadrupole_coupling_size_MHz": 551, "highest_NQR_line_MHz": 276}, "Ge": {"Vzz_1e21_V_per_m2": 1.72, "asymmetry": 0.14, "isotope": "73Ge", "quadrupole_coupling_size_MHz": 8.14, "highest_NQR_line_MHz": 1.35}}}, "structure": {"cell": {"a": 10.704, "b": 4.454, "c": 8.695, "beta": 112.85}, "sites": [["Y", "2a", 0, 0, 0], ["Y", "4i", 0.3384, 0, 0.3283], ["Au", "4i", 0.0667, 0, 0.3933], ["Au", "4i", 0.2871, 0, 0.9399], ["Ge", "4i", 0.3905, 0, 0.7216]], "relaxed_in": "r²SCAN", "starting_structure": "a calculated one from the Alexandria database"}, "ground_state": {"method": "r²SCAN", "program": "dft", "energy_above_hull_meV_per_atom": 39, "magnetic_order": "none"}, "notes_on_the_results": {"notes": ["By Löwdin's projections in the DFT code, Au1's d orbitals hold 9.58 electrons, and dxy + dx²−y² − (dxz + dyz)/2 − dz² is −0.08, with z along the axis of Vzz; Au2's d orbitals hold 9.61 electrons, and dxy + dx²−y² − (dxz + dyz)/2 − dz² is −0.05, with z along the axis of Vzz. These counts move charge from anions to cations, so they compare only between sites with like neighbours, and to about 0.03 electron. A positive imbalance makes Vzz more positive, but uneven p orbitals, which aren't counted, often outweigh it.", "The gradient at Au1 and Au2 is less sure than the known error says. Those of linear gold(I) were 11 to 38% too small, and those of square-planar gold(III) up to 1.9 mm/s off, most of all where the measured one is near zero.", "At Y1, Y2 and Ge, a coarser mesh of k-points may change the gradient by up to a quarter, or by 0.04 × 10²¹ V/m² where it is small."]}, "run_times": {"this_property": ["r²SCAN single point with electric field gradients (9 atoms, 2,268 k-points): 2.7 min on 16 vCPUs (Intel Xeon).", "r²SCAN single point with electric field gradients on a coarser k-mesh as a check (9 atoms, 980 k-points): 3.6 min on 4 vCPUs (Intel Xeon).", "r²SCAN single point (9 atoms, 480 k-points): 11 s on 16 vCPUs (AMD EPYC).", "Together these used 61 vCPU-minutes."]}}